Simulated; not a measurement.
{"formula": "K5H3Br2", "space_group": "C2/m", "property": "refractive index and optical absorption", "method": {"name": "r²SCAN+rVV10 by independent particles, moved to HSE06's gap, without excitons, local fields, phonons or spin–orbit coupling", "program": "dft", "known_error": "In our tests on 54 crystals with direct gaps over 1.2 eV, it missed the refractive index measured below the gap by 3% on average, while Abbe numbers were about a quarter too high, and absorption near the edge was often only half the measured."}, "notes": ["The onsets rest on HSE06's gap, which is too narrow in such halides, and leave out excitons, which lower a real edge and so take back part of that error. In our tests on five, that gap lay from 1.5 eV under the measured edge of absorption to 0.3 above it.", "Coordinates of k are in the reciprocal axes of the conventional cell.", "The remaining notes are on the crystal's structure and ground state.", "The gap in r²SCAN+rVV10 is typically 20 to 30% too narrow, by our tests."], "values": {"refractive_index_at_long_wavelengths": 1.6, "electronic_permittivity": 2.55, "refractive_index_at_589_nm": 1.63, "birefringence_at_long_wavelengths": 0.002, "birefringence_at_589_nm": 0.002, "abbe_number": 26, "onset_of_direct_absorption_at_1_per_μm_eV": 4.8, "onset_above_band_gap_eV": 0.32, "onset_of_direct_absorption_at_10_per_μm_eV": 5.23, "direct_absorption_at_589_nm_per_μm": 0, "efficiency_of_an_ideal_solar_cell_0.5_μm_thick_by_direct_absorption_percent": 0.0}, "structure": {"cell": {"a": 14.731, "b": 4.292, "c": 10.59, "beta": 124.72}, "sites": [["K", "2a", 0, 0, 0], ["K", "4i", 0.0817, 0, 0.4086], ["K", "4i", 0.3083, 0, 0.182], ["H", "2d", 0, 0.5, 0.5], ["H", "4i", 0.1142, 0, 0.8764], ["Br", "4i", 0.3256, 0, 0.733]], "relaxed_in": "r²SCAN+rVV10", "starting_structure": "a calculated one from the Alexandria database"}, "ground_state": {"method": "r²SCAN+rVV10", "program": "dft", "energy_above_hull_meV_per_atom": 17, "magnetic_order": "none"}, "notes_on_the_results": {"notes": ["Every transition is moved up by 0.66 eV, which makes the least direct gap 4.74 eV, as in HSE06. The band gap in HSE06 is 4.49 eV, and without phonons nothing is absorbed between the two.", "The transition across r²SCAN+rVV10's least direct gap, at a point near k = (0.9, 0, −0.53), is weak: its Kane energy 2|p|²/m is 0.29 eV, as a mean over polarisations. The first transition at that point whose mean Kane energy is 1 eV or more lies 0.53 eV higher.", "The polarisations' onsets lie close together: their spread, from where one reaches 1 per μm to where all do, is 0.07 eV.", "Up to 12 eV, the mean ε₂, smoothed by 0.1 eV, has peaks of 3.0 at 5.8 eV, 2.8 at 7.9 eV and 2.1 at 11.0 eV."]}, "run_times": {"this_property": ["HSE06 single point with band energies (10 atoms, 24 k-points, bands at 3 k-points): 13 s on 16 vCPUs (Intel Xeon).", "r²SCAN+rVV10 single point with independent-particle optics (10 atoms, 81 k-points, 81 bands, k·p interpolation between the k-points): 25 s on 4 vCPUs (AMD EPYC).", "r²SCAN+rVV10 single point with independent-particle optics (10 atoms, 81 k-points, 1 k-point for the optics, 25 empty bands): 32 s on 4 vCPUs (Intel Xeon).", "Together these used 7.3 vCPU-minutes."]}}